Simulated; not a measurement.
{"formula": "YAu2Zn6", "space_group": "P4/mmm", "property": "electric field gradients and quadrupole couplings", "method": {"name": "r²SCAN", "program": "dft", "known_error": "These runs use's own PAW data, which differ from the ground state's."}, "notes": ["The gradients are for atoms at rest. Vzz is the tensor's principal value of largest size. A coupling is the size of eQVzz/h, for the isotope's tabulated quadrupole moment Q (Stone, IAEA, INDC(NDS)-0833, 2021). A site's number counts its element's sites in the structure's order.", "Spin–orbit coupling is left out, which can move the gradients at and beside Au. In our tests it moved some heavy elements' by next to nothing, and Bi's in Bi₂Se₃ by over half."], "caution": "Some of these results are doubtful; see the notes after them.", "structure": {"cell": {"a": 3.892, "c": 10.08}, "sites": [["Y", "1a", 0, 0, 0], ["Au", "2h", 0.5, 0.5, 0.1363], ["Zn", "1b", 0, 0, 0.5], ["Zn", "1d", 0.5, 0.5, 0.5], ["Zn", "4i", 0, 0.5, 0.3135]], "relaxed_in": "r²SCAN", "starting_structure": "a calculated one from the Alexandria database"}, "values": {"sites": {"Y": {"Vzz_1e21_V_per_m2": 7.11, "asymmetry": 0.0}, "Au": {"Vzz_1e21_V_per_m2": -16.4, "asymmetry": 0.0, "Vzz_axis": "along c (towards a neighbouring Au)", "isotope": "197Au", "quadrupole_coupling_size_MHz": 216, "highest_NQR_line_MHz": 108}, "Zn1": {"Vzz_1e21_V_per_m2": -1.8, "asymmetry": 0.0, "isotope": "67Zn", "quadrupole_coupling_size_MHz": 5.32, "highest_NQR_line_MHz": 1.6}, "Zn2": {"Vzz_1e21_V_per_m2": 1.49, "asymmetry": 0.0, "isotope": "67Zn", "quadrupole_coupling_size_MHz": 4.39, "highest_NQR_line_MHz": 1.32}, "Zn3": {"Vzz_1e21_V_per_m2": 1.9, "asymmetry": 0.24, "isotope": "67Zn", "quadrupole_coupling_size_MHz": 5.6, "highest_NQR_line_MHz": 1.66}}}, "ground_state": {"method": "r²SCAN", "program": "dft", "energy_above_hull_meV_per_atom": 55, "magnetic_order": "none"}, "notes_on_the_results": {"notes": ["By Löwdin's projections in the DFT code, Au's d orbitals hold 9.68 electrons, and dxy + dx²−y² − (dxz + dyz)/2 − dz² is +0.01, with z along the axis of Vzz. These counts move charge from anions to cations, so they compare only between sites with like neighbours, and to about 0.03 electron. A positive imbalance makes Vzz more positive, but uneven p orbitals, which aren't counted, often outweigh it.", "The gradient at Au is less sure than the known error says. Those of linear gold(I) were 11 to 38% too small, and those of square-planar gold(III) up to 1.9 mm/s off, most of all where the measured one is near zero.", "At Y, Zn1, Zn2 and Zn3, a coarser mesh of k-points may change the gradient by up to a quarter, or by 0.04 × 10²¹ V/m² where it is small."]}, "run_times": {"this_property": ["r²SCAN single point with electric field gradients (9 atoms, 2,560 k-points): 38 s on 4 vCPUs (Intel Xeon).", "r²SCAN single point with electric field gradients on a coarser k-mesh as a check (9 atoms, 1,280 k-points): 86 s on 4 vCPUs (Intel Xeon).", "r²SCAN single point (9 atoms, 588 k-points): 24 s on 4 vCPUs (AMD EPYC).", "Together these used 9.9 vCPU-minutes."]}}